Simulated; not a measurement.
{"formula": "Sc2MgAg2Au2In", "space_group": "P-4m2", "property": "orbital make-up of the electronic states", "method": {"name": "r²SCAN, with Löwdin's projections of the states", "program": "our DFT code", "known_error": "In our tests on 61 crystals, our DFT code and VASP agreed within 0.05 eV on a centre and 1 point on a share nine times in ten, but another choice of orbitals often changes a share by 10 to 60% of itself, and typically moves a centre by 0.1 eV, or by 0.3 for an early metal's d and 0.7 for a metal's p."}, "notes": ["Our DFT code projects the states on free atoms' orbitals, made orthogonal by Löwdin's method, and our own script averages over energy, so counts and shares are approximate.", "A shell's centre is the mean energy of the middle 80% of its filled states, over all its element's atoms, and its marks are the means around their 10% and 90% points. Its count includes its share of the bonds, so a formally empty shell has one too.", "Energies are from the Fermi level, and states are counted down to −12 eV, or −17 for Sc 3d, In 5s and In 5p. A shell may have gaps between its marks, so its centre is a mean and needn't be a level. Weight in a distant band can pull a mark far out, and the centre too.", "Densities of states are of both spins, and are converged to about 5%, except beside narrow peaks and in dips. Those at the Fermi level are averaged over about 0.1 eV, so beside a steep edge they take in its tail.", "The rest of the states lies in shells that aren't named, such as most elements' outer s, or in no orbital, as between the atoms. Most metals' empty p shells aren't projected on, so their neighbours' counts and shares take in part of that weight.", "The d shell of Sc is wide enough to take in part of the neighbours' states, so its weight in the filled states and at the Fermi level can be too high.", "These states are calculated without spin–orbit coupling, which would split Au 5d and In 5p."], "values": {"filled_shells": {"Sc 3d": {"electrons_per_atom": 2.0, "centre_eV": -2.15, "lower_mark_eV": -5.8, "upper_mark_eV": -0.2}, "Ag 4d": {"electrons_per_atom": 9.8, "centre_eV": -5.39, "lower_mark_eV": -6.1, "upper_mark_eV": -4.4}, "Au 5d": {"electrons_per_atom": 9.6, "centre_eV": -5.08, "lower_mark_eV": -5.9, "upper_mark_eV": -4.1}, "In 5s": {"electrons_per_atom": 1.3, "centre_eV": -6.11, "lower_mark_eV": -8.4, "upper_mark_eV": -1.8}, "In 5p": {"electrons_per_atom": 2.9, "centre_eV": -3.02, "lower_mark_eV": -6.4, "upper_mark_eV": -0.5}}, "states_at_the_fermi_level_per_eV_per_atom": 0.46, "mean_states_per_eV_per_atom_in_ranges_from_the_fermi_level": {"−1.5 to 0 eV": 0.44, "−0.3 to 0 eV": 0.48, "0 to 0.3 eV": 0.48, "0 to 1.5 eV": 0.4}, "shares_at_the_fermi_level_percent": {"Sc 3d": 55, "In 5p": 10, "Au 5d": 4, "Ag 4d": 3, "In 5s": 1, "the rest": 27}, "states_at_the_fermi_level_per_eV_per_atom_of_its_element": {"Sc 3d": 1.03, "Ag 4d": 0.056, "Au 5d": 0.076, "In 5s": 0.031, "In 5p": 0.35}}, "structure": {"cell": {"a": 4.71, "c": 6.775}, "sites": [["Sc", "1a", 0, 0, 0], ["Sc", "1c", 0.5, 0.5, 0.5], ["Mg", "1b", 0.5, 0.5, 0], ["Ag", "2g", 0, 0.5, 0.2439], ["Au", "2g", 0, 0.5, 0.7641], ["In", "1d", 0, 0, 0.5]], "relaxed_in": "r²SCAN", "starting_structure": "a calculated one from the Open Quantum Materials Database"}, "ground_state": {"method": "r²SCAN", "program": "our DFT code", "energy_above_hull_meV_per_atom": 35, "magnetic_order": "none"}, "notes_on_the_results": {"notes": ["Within 1.5 eV of the Fermi level the density of states, per eV and atom and averaged over about 0.1 eV, is highest (0.66) at the upper end of that range. Within 1.5 eV of the Fermi level it is lowest (0.27) at +0.65 eV."]}, "run_times": {"this_property": ["Our DFT code, r²SCAN single point with density of states (8 atoms, 384 k-points, 1,960-point k-mesh for the density of states): 29 s on 16 vCPUs (AMD EPYC)."]}}